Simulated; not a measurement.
{"material": "NiGe on ZnO(0001)", "family": "contacts to zinc oxide and gallium oxide", "design": {"semiconductor": "ZnO", "face": "(0001)", "contact": "NiGe"}, "name": "NiGe on ZnO(0001)", "semiconductor": "ZnO", "semiconductor_face": "(0001)", "contact": "NiGe", "contact_structure": "MnP type", "contact_space_group": "Pnma", "spin": "none, so any magnetic order is left out", "terminating_element": null, "segregated_element": null, "method": "Periodic cells of alternating semiconductor and contact, each with two interfaces and its own orientation of the contact, which takes the strain. The learned potential PET-MAD chose each cell's endings and arrangement. Our DFT code then relaxed all but the semiconductor's middle in r²SCAN (PAW, 480 eV). A barrier joins r²SCAN's Fermi level to the bulk's HSE06 band edges through the electrostatic potential in that middle, with spin–orbit coupling in the valence edge. It is the named face's, and the interface energy is the mean of that face's and the opposite one's. The interface energy is against the bulk semiconductor and the strained contact, whose strain energy is the learned potential's, at the chemical potentials given, which are in the middle of any range that is left free, and against the pure element for any added atoms. That with no reservoir has each cell at the potentials that favour it least, of those that the two crystals allow. A relaxation has settled once its forces are under 0.12 eV/Å and the next step promises under 0.03 eV, or once they are under 0.35 eV/Å and two steps have gained under 0.03 eV.", "check_against_measurements": {"summary": "This method failed its comparison with measurements on such contacts. Against published electron barriers of 28 contacts on ZnO and β-Ga₂O₃, it was 0.57 eV off (root mean square), and 0.28 eV too low on average. The difference between two contacts was 0.75 eV off, which is worse than the 0.25 eV of predicting none, as it makes barriers vary with the metal far more than measured ones do. Compounds and interface energies are unchecked. That comparison came before the search was made to favour stoichiometric faces, and a rerun of most of its cases was still worse than predicting none. The calculated gaps of ZnO and β-Ga₂O₃ are only 2.50 and 4.19 eV, against a measured 3.35 (as quoted in Allen's thesis, University of Canterbury, 2008) and 4.88 (as quoted by Mock et al., Physical Review B 96, 245205, 2017), so hole barriers are probably too low. So these values are this method's, and aren't known to be a real contact's.", "properties": {}}, "notes": ["on this polar face the barrier is rough, as the potential's slope in the semiconductor's middle is followed in a straight line to the face", "every interface is clean and at 0 K; the search lets the outer 3 to 4 Å of each crystal mix, which for a reactive metal can take up most or all of the contact, as that may be only 11 Å thick", "the search is short and can miss the lowest arrangement, and the barriers have no image lowering or band bending", "the k-mesh is shifted to leave out the zone's centre, so states at a band's very edge aren't sampled; a negative barrier means that the Fermi level lies in the band, and its size is rough", "VASP supplied the band edges' small steps from the k-mesh to the true extrema, and the spin–orbit shift", "in choosing the cells, any more or less O than a stoichiometric face has was priced at whichever end of the semiconductor's range of chemical potentials favours it least", "the search could add or remove outer atoms, so the element that meets the contact needn't be the one that usually ends this face"], "caution": "Some of these results are doubtful; see the notes after them.", "electron_barrier_eV": 0.23, "hole_barrier_eV": 2.27, "hse06_band_gap_eV": 2.5, "interface_energy_J_per_m2": 1.44, "interface_energy_with_no_reservoir_J_per_m2": 1.47, "values_are": "means over the cells", "cells_without_a_result": 0, "barrier_standard_error_eV": 0.14, "barrier_standard_error_is": "from the 0.27 eV by which such a contact's cells usually scatter", "chemical_potentials_against_the_elements_eV": {"Zn": -1.64, "O": -1.64, "Ni": -0.26, "Ge": -0.26}, "cells": [{"contact_face": "(001)", "contact_strains_percent": [5.7, -6.1], "area_angstrom2": 36.3, "formula": "Ge24Ni24O36Zn36", "electron_barrier_eV": 0.19, "hole_barrier_eV": 2.31, "interface_energy_J_per_m2": 1.45, "rough_electron_barrier_at_the_opposite_face_eV": -0.18, "k_mesh": [6, 6, 1], "largest_force_eV_per_angstrom": 0.059, "relaxation_settled": true, "thickest_mixed_layer_angstrom": 0.0, "contact_atoms": 48, "contact_atoms_over_3.6_angstrom_from_the_semiconductors": 36, "structure_from_the_learned_potential": {"lattice_angstrom": [[6.478, 0.0, 0.0], [-3.239, 5.61, 0.0], [-2.939, 2.002, 41.388]], "species": ["Ge", "Ge", "Ge", "Ge", "Ni", "Ni", "Ni", "Ni", "Ge", "Ge", "O", "O", "O", "O", "Zn", "Zn", "Zn", "Zn", "O", "O", "O", "O", "Zn", "Zn", "Zn", "Zn", "O", "O", "O", "O", "Zn", "Zn", "Zn", "Zn", "O", "O", "O", "O", "Zn", "Zn", "Zn", "Zn", "O", "O", "O", "O", "Zn", "Zn", "Zn", "Zn", "O", "O", "O", "O", "Zn", "Zn", "Zn", "Zn", "O", "O", "O", "O", "Zn", "Zn", "Zn", "Zn", "Zn", "Zn", "O", "O", "O", "O", "Zn", "Zn", "Zn", "Zn", "O", "O", "O", "O", "Zn", "Zn", "Ge", "Ge", "Ni", "Ni", "Ni", "Ni", "Ge", "Ge", "Ge", "Ge", "Ni", "Ni", "Ni", "Ni", "Ge", "Ge", "Ge", "Ge", "Ni", "Ni", "Ni", "Ni", "Ge", "Ge", "Ge", "Ge", "Ni", "Ni", "Ni", "Ni", "Ge", "Ge", "Ge", "Ge", "Ni", "Ni", "Ni", "Ni"], "cartesian_positions_angstrom": [[-1.293, 4.86, -15.233], [0.326, 2.055, -15.234], [1.333, 4.507, -14.228], [2.953, 1.702, -14.228], [3.62, 3.957, -13.798], [5.239, 1.152, -13.798], [1.124, 2.515, -12.902], [-0.495, 5.32, -12.902], [-1.177, 3.058, -12.506], [0.443, 0.253, -12.506], [-0.019, 5.596, -10.888], [1.6, 2.791, -10.888], [0.047, 0.026, -10.667], [-1.573, 2.831, -10.667], [3.2, 1.844, -10.247], [1.58, 4.648, -10.247], [0.092, 1.922, -9.996], [-1.528, 4.727, -9.996], [3.234, 1.866, -8.244], [1.614, 4.671, -8.244], [0.002, 1.871, -8.083], [-1.617, 4.676, -8.083], [1.652, 2.823, -7.513], [3.271, 0.018, -7.513], [4.823, 2.784, -7.494], [3.203, 5.589, -7.494], [-0.006, -0.002, -5.539], [4.853, 2.803, -5.539], [0.006, 5.615, -5.556], [1.626, 2.81, -5.556], [1.616, 4.674, -4.888], [3.236, 1.869, -4.888], [-1.616, 4.677, -4.9], [0.003, 1.872, -4.9], [1.619, 4.675, -2.929], [3.239, 1.87, -2.929], [-1.619, 4.675, -2.929], [0.0, 1.87, -2.929], [0.0, 0.0, -2.296], [4.858, 2.805, -2.296], [0.0, 5.61, -2.296], [1.619, 2.805, -2.296], [0.0, 0.0, -0.316], [4.858, 2.805, -0.316], [0.0, 5.61, -0.316], [1.619, 2.805, -0.316], [1.619, 4.675, 0.316], [3.239, 1.87, 0.316], [-1.619, 4.675, 0.316], [0.0, 1.87, 0.316], [1.619, 4.675, 2.296], [3.239, 1.87, 2.296], [-1.619, 4.675, 2.296], [0.0, 1.87, 2.296], [0.0, 0.0, 2.929], [4.858, 2.805, 2.929], [0.0, 5.61, 2.929], [1.619, 2.805, 2.929], [-0.002, 0.002, 4.918], [4.859, 2.803, 4.918], [-0.002, 5.609, 4.912], [1.615, 2.803, 4.918], [1.616, 4.674, 5.516], [3.236, 1.867, 5.515], [-1.62, 4.674, 5.518], [-0.002, 1.868, 5.533], [3.234, -0.003, 8.121], [1.627, 2.808, 8.099], [-0.004, 1.868, 7.538], [-1.62, 4.674, 7.513], [3.235, 1.862, 7.509], [1.612, 4.674, 7.51], [-0.004, -0.015, 8.101], [-1.636, 2.808, 8.102], [1.631, 4.67, 10.815], [3.239, 1.878, 10.827], [4.814, 2.801, 10.112], [3.216, 5.578, 10.111], [1.636, 2.814, 10.099], [-0.009, 5.606, 10.11], [-0.06, 1.84, 10.676], [-1.678, 4.64, 10.868], [1.1, 2.465, 12.756], [-0.056, 5.536, 12.754], [0.882, 0.197, 13.176], [-0.975, 3.403, 13.174], [1.665, 4.437, 13.792], [3.09, 1.968, 13.785], [5.447, 1.233, 14.323], [3.845, 4.049, 14.615], [1.692, 0.934, 15.422], [0.07, 3.742, 15.42], [4.009, 0.404, 16.004], [2.312, 3.162, 16.102], [-1.694, 4.588, 16.776], [-0.1, 1.772, 16.729], [4.102, 2.312, 17.423], [2.471, 5.138, 17.422], [-0.176, 5.466, 18.317], [1.405, 2.639, 18.324], [-0.873, 3.207, 18.973], [0.758, 0.38, 18.973], [3.176, 1.799, 19.681], [1.563, 4.593, 19.681], [3.855, 4.052, 20.343], [5.478, 1.25, 20.333], [0.046, 3.726, 21.238], [1.667, 0.918, 21.238], [3.967, 0.378, 21.888], [2.344, 3.18, 21.893], [-1.71, 4.579, 22.6], [-0.09, 1.775, 22.597], [4.092, 2.318, 23.265], [2.472, 5.124, 23.265], [-0.198, 5.452, 24.153], [1.421, 2.647, 24.154], [-0.864, 3.197, 24.822], [0.755, 0.392, 24.822], [3.144, 1.772, 25.508], [1.525, 4.577, 25.508]]}, "structure_relaxed_in_r2scan": {"lattice_angstrom": [[6.478, 0.0, 0.0], [-3.239, 5.61, 0.0], [-2.959, 2.003, 41.392]], "species": ["Ge", "Ge", "Ge", "Ge", "Ni", "Ni", "Ni", "Ni", "Ge", "Ge", "O", "O", "O", "O", "Zn", "Zn", "Zn", "Zn", "O", "O", "O", "O", "Zn", "Zn", "Zn", "Zn", "O", "O", "O", "O", "Zn", "Zn", "Zn", "Zn", "O", "O", "O", "O", "Zn", "Zn", "Zn", "Zn", "O", "O", "O", "O", "Zn", "Zn", "Zn", "Zn", "O", "O", "O", "O", "Zn", "Zn", "Zn", "Zn", "O", "O", "O", "O", "Zn", "Zn", "Zn", "Zn", "Zn", "Zn", "O", "O", "O", "O", "Zn", "Zn", "Zn", "Zn", "O", "O", "O", "O", "Zn", "Zn", "Ge", "Ge", "Ni", "Ni", "Ni", "Ni", "Ge", "Ge", "Ge", "Ge", "Ni", "Ni", "Ni", "Ni", "Ge", "Ge", "Ge", "Ge", "Ni", "Ni", "Ni", "Ni", "Ge", "Ge", "Ge", "Ge", "Ni", "Ni", "Ni", "Ni", "Ge", "Ge", "Ge", "Ge", "Ni", "Ni", "Ni", "Ni"], "cartesian_positions_angstrom": [[-1.291, 4.863, -15.246], [0.326, 2.06, -15.238], [1.342, 4.516, -14.192], [2.961, 1.714, -14.188], [3.634, 3.951, -13.802], [5.252, 1.14, -13.8], [1.1, 2.52, -12.887], [-0.516, 5.32, -12.891], [-1.186, 3.05, -12.514], [0.438, 0.248, -12.514], [-0.028, 5.595, -10.854], [1.591, 2.791, -10.854], [0.054, 0.025, -10.665], [-1.567, 2.83, -10.665], [3.201, 1.85, -10.268], [1.583, 4.656, -10.268], [0.078, 1.911, -9.993], [-1.54, 4.716, -9.993], [3.235, 1.868, -8.238], [1.616, 4.673, -8.238], [0.004, 1.871, -8.068], [-1.615, 4.676, -8.067], [1.655, 2.825, -7.526], [3.274, 0.02, -7.526], [4.825, 2.784, -7.5], [3.206, 5.589, -7.5], [-0.005, -0.003, -5.529], [4.853, 2.802, -5.529], [0.008, 5.615, -5.551], [1.627, 2.81, -5.551], [1.616, 4.674, -4.898], [3.235, 1.869, -4.898], [-1.615, 4.678, -4.912], [0.004, 1.874, -4.912], [1.619, 4.675, -2.929], [3.239, 1.87, -2.929], [-1.619, 4.675, -2.929], [0.0, 1.87, -2.929], [0.0, 0.0, -2.296], [4.858, 2.805, -2.296], [0.0, 5.61, -2.296], [1.619, 2.805, -2.296], [0.0, 0.0, -0.316], [4.858, 2.805, -0.316], [0.0, 5.61, -0.316], [1.619, 2.805, -0.316], [1.619, 4.675, 0.316], [3.239, 1.87, 0.316], [-1.619, 4.675, 0.316], [0.0, 1.87, 0.316], [1.619, 4.675, 2.296], [3.239, 1.87, 2.296], [-1.619, 4.675, 2.296], [0.0, 1.87, 2.296], [0.0, 0.0, 2.929], [4.858, 2.805, 2.929], [0.0, 5.61, 2.929], [1.619, 2.805, 2.929], [-0.006, 0.005, 4.902], [4.857, 2.803, 4.902], [-0.007, 5.609, 4.897], [1.61, 2.805, 4.902], [1.613, 4.678, 5.524], [3.232, 1.87, 5.518], [-1.627, 4.675, 5.523], [-0.006, 1.87, 5.545], [3.222, -0.0, 8.125], [1.625, 2.814, 8.118], [-0.009, 1.87, 7.526], [-1.635, 4.673, 7.493], [3.228, 1.867, 7.485], [1.608, 4.682, 7.493], [-0.009, -0.012, 8.135], [-1.644, 2.809, 8.124], [1.608, 4.7, 10.809], [3.232, 1.877, 10.841], [4.807, 2.804, 10.103], [3.214, 5.599, 10.122], [1.648, 2.844, 10.09], [-0.038, 5.616, 10.082], [-0.046, 1.875, 10.696], [-1.681, 4.642, 10.897], [1.09, 2.453, 12.812], [-0.028, 5.514, 12.777], [0.896, 0.157, 13.212], [-1.016, 3.393, 13.173], [1.704, 4.431, 13.839], [3.115, 1.966, 13.813], [5.447, 1.203, 14.303], [3.866, 4.035, 14.673], [1.7, 0.93, 15.431], [0.083, 3.741, 15.42], [4.006, 0.414, 16.021], [2.309, 3.136, 16.136], [-1.676, 4.587, 16.8], [-0.097, 1.761, 16.74], [4.108, 2.318, 17.432], [2.483, 5.14, 17.413], [-0.18, 5.458, 18.362], [1.402, 2.629, 18.339], [-0.867, 3.2, 18.985], [0.756, 0.385, 18.982], [3.178, 1.812, 19.695], [1.576, 4.587, 19.686], [3.87, 4.052, 20.35], [5.481, 1.241, 20.343], [0.058, 3.728, 21.259], [1.673, 0.924, 21.259], [3.969, 0.367, 21.895], [2.353, 3.177, 21.897], [-1.704, 4.574, 22.614], [-0.087, 1.767, 22.612], [4.097, 2.318, 23.273], [2.477, 5.123, 23.273], [-0.193, 5.451, 24.176], [1.421, 2.645, 24.174], [-0.878, 3.22, 24.829], [0.75, 0.408, 24.827], [3.15, 1.77, 25.512], [1.53, 4.57, 25.513]]}}, {"contact_face": "(100)", "contact_strains_percent": [-3.3, -6.1], "area_angstrom2": 36.3, "formula": "Ge20Ni20O36Zn36", "electron_barrier_eV": 0.39, "hole_barrier_eV": 2.11, "interface_energy_J_per_m2": 1.23, "rough_electron_barrier_at_the_opposite_face_eV": 0.21, "k_mesh": [6, 6, 1], "largest_force_eV_per_angstrom": 0.103, "relaxation_settled": true, "thickest_mixed_layer_angstrom": 0.0, "contact_atoms": 40, "contact_atoms_over_3.6_angstrom_from_the_semiconductors": 30, "structure_from_the_learned_potential": {"lattice_angstrom": [[6.478, 0.0, 0.0], [-3.239, 5.61, 0.0], [-1.724, 0.862, 38.449]], "species": ["Ni", "Ni", "Ni", "Ni", "Ge", "Ge", "Ge", "Ge", "Ni", "Ni", "Ni", "Ni", "O", "O", "O", "O", "Zn", "Zn", "Zn", "Zn", "O", "O", "O", "O", "Zn", "Zn", "Zn", "Zn", "O", "O", "O", "O", "Zn", "Zn", "Zn", "Zn", "O", "O", "O", "O", "Zn", "Zn", "Zn", "Zn", "O", "O", "O", "O", "Zn", "Zn", "Zn", "Zn", "O", "O", "O", "O", "Zn", "Zn", "Zn", "Zn", "O", "O", "O", "O", "Zn", "Zn", "Zn", "Zn", "O", "O", "O", "O", "Zn", "Zn", "Zn", "Zn", "O", "O", "O", "O", "Zn", "Zn", "Zn", "Zn", "Ge", "Ge", "Ge", "Ge", "Ni", "Ni", "Ni", "Ni", "Ge", "Ge", "Ge", "Ge", "Ni", "Ni", "Ni", "Ni", "Ge", "Ge", "Ge", "Ge", "Ni", "Ni", "Ni", "Ni", "Ge", "Ge", "Ge", "Ge"], "cartesian_positions_angstrom": [[-1.277, 3.003, -15.316], [0.342, 0.199, -15.316], [-0.269, 5.456, -15.236], [1.35, 2.651, -15.236], [3.269, 3.76, -14.206], [4.889, 0.955, -14.206], [1.629, 0.941, -13.514], [0.009, 3.746, -13.514], [3.017, 5.482, -12.648], [4.636, 2.678, -12.648], [1.928, 2.982, -12.55], [3.547, 0.177, -12.55], [4.841, 2.794, -10.766], [3.222, 5.599, -10.766], [3.253, 0.008, -10.681], [1.634, 2.813, -10.682], [-1.623, 4.671, -10.167], [-0.004, 1.866, -10.167], [3.242, 1.87, -10.072], [1.623, 4.675, -10.072], [-1.621, 4.674, -8.183], [-0.002, 1.869, -8.184], [3.241, 1.872, -8.116], [1.622, 4.676, -8.116], [-1.608, 2.811, -7.511], [0.011, 0.006, -7.511], [-0.012, 5.603, -7.501], [1.607, 2.798, -7.501], [0.002, 0.003, -5.544], [4.86, 2.808, -5.544], [-0.003, 5.609, -5.536], [1.616, 2.804, -5.536], [1.62, 4.676, -4.903], [3.24, 1.871, -4.903], [-1.622, 4.674, -4.898], [-0.002, 1.869, -4.898], [1.619, 4.675, -2.929], [3.239, 1.87, -2.929], [-1.619, 4.675, -2.929], [0.0, 1.87, -2.929], [0.0, 0.0, -2.296], [4.858, 2.805, -2.296], [0.0, 5.61, -2.296], [1.619, 2.805, -2.296], [0.0, 0.0, -0.316], [4.858, 2.805, -0.316], [0.0, 5.61, -0.316], [1.619, 2.805, -0.316], [1.619, 4.675, 0.316], [3.239, 1.87, 0.316], [-1.619, 4.675, 0.316], [0.0, 1.87, 0.316], [1.619, 4.675, 2.296], [3.239, 1.87, 2.296], [-1.619, 4.675, 2.296], [0.0, 1.87, 2.296], [0.0, 0.0, 2.929], [4.858, 2.805, 2.929], [0.0, 5.61, 2.929], [1.619, 2.805, 2.929], [-0.002, -0.0, 4.911], [4.856, 2.804, 4.911], [0.001, 5.611, 4.916], [1.621, 2.806, 4.916], [1.621, 4.675, 5.532], [3.24, 1.871, 5.532], [-1.622, 4.673, 5.519], [-0.003, 1.868, 5.519], [-1.626, 4.671, 7.505], [-0.007, 1.866, 7.505], [3.245, 1.873, 7.526], [1.625, 4.678, 7.526], [1.607, 2.798, 8.104], [-0.012, 5.603, 8.104], [0.011, 0.006, 8.135], [-1.608, 2.811, 8.135], [1.592, 2.789, 10.092], [-0.028, 5.594, 10.092], [-1.6, 2.818, 10.126], [0.019, 0.012, 10.126], [1.616, 4.672, 10.678], [3.236, 1.868, 10.678], [-0.006, 1.867, 10.846], [-1.626, 4.672, 10.846], [1.643, 4.678, 13.114], [3.265, 1.875, 13.115], [-0.043, 1.84, 13.438], [-1.661, 4.646, 13.438], [4.503, 0.72, 14.754], [2.882, 3.528, 14.754], [1.869, 1.074, 14.777], [0.25, 3.878, 14.778], [-1.611, 2.801, 15.739], [-3.229, 5.606, 15.74], [1.573, 2.77, 16.493], [-0.047, 5.574, 16.492], [3.503, 3.883, 17.476], [5.122, 1.079, 17.476], [-0.361, 3.524, 17.574], [1.259, 0.719, 17.574], [1.564, 4.634, 18.602], [3.184, 1.83, 18.603], [-0.081, 1.815, 19.28], [-1.7, 4.62, 19.28], [2.871, 3.517, 20.332], [4.49, 0.712, 20.332], [0.254, 3.877, 20.366], [1.873, 1.072, 20.366], [3.2, 5.576, 21.43], [4.82, 2.771, 21.43], [1.56, 2.759, 22.091], [-0.06, 5.564, 22.091]]}, "structure_relaxed_in_r2scan": {"lattice_angstrom": [[6.478, 0.0, 0.0], [-3.239, 5.61, 0.0], [-1.699, 0.874, 38.531]], "species": ["Ni", "Ni", "Ni", "Ni", "Ge", "Ge", "Ge", "Ge", "Ni", "Ni", "Ni", "Ni", "O", "O", "O", "O", "Zn", "Zn", "Zn", "Zn", "O", "O", "O", "O", "Zn", "Zn", "Zn", "Zn", "O", "O", "O", "O", "Zn", "Zn", "Zn", "Zn", "O", "O", "O", "O", "Zn", "Zn", "Zn", "Zn", "O", "O", "O", "O", "Zn", "Zn", "Zn", "Zn", "O", "O", "O", "O", "Zn", "Zn", "Zn", "Zn", "O", "O", "O", "O", "Zn", "Zn", "Zn", "Zn", "O", "O", "O", "O", "Zn", "Zn", "Zn", "Zn", "O", "O", "O", "O", "Zn", "Zn", "Zn", "Zn", "Ge", "Ge", "Ge", "Ge", "Ni", "Ni", "Ni", "Ni", "Ge", "Ge", "Ge", "Ge", "Ni", "Ni", "Ni", "Ni", "Ge", "Ge", "Ge", "Ge", "Ni", "Ni", "Ni", "Ni", "Ge", "Ge", "Ge", "Ge"], "cartesian_positions_angstrom": [[-1.27, 3.006, -15.342], [0.349, 0.201, -15.342], [-0.284, 5.453, -15.286], [1.335, 2.648, -15.286], [3.256, 3.754, -14.217], [4.875, 0.95, -14.216], [1.616, 0.957, -13.514], [-0.003, 3.762, -13.514], [3.024, 5.479, -12.635], [4.643, 2.675, -12.635], [1.928, 3.0, -12.55], [3.547, 0.195, -12.55], [4.855, 2.794, -10.74], [3.235, 5.599, -10.74], [3.246, 0.006, -10.664], [1.627, 2.81, -10.664], [-1.616, 4.668, -10.158], [0.003, 1.863, -10.158], [3.242, 1.873, -10.086], [1.623, 4.678, -10.086], [-1.621, 4.671, -8.16], [-0.002, 1.867, -8.16], [3.242, 1.872, -8.112], [1.623, 4.676, -8.112], [-1.609, 2.808, -7.516], [0.01, 0.003, -7.516], [-0.008, 5.604, -7.513], [1.612, 2.8, -7.513], [0.001, 0.002, -5.534], [4.86, 2.806, -5.534], [-0.003, 5.609, -5.531], [1.616, 2.804, -5.531], [1.619, 4.676, -4.912], [3.238, 1.871, -4.912], [-1.621, 4.675, -4.907], [-0.002, 1.87, -4.907], [1.619, 4.675, -2.929], [3.239, 1.87, -2.929], [-1.619, 4.675, -2.929], [0.0, 1.87, -2.929], [0.0, 0.0, -2.296], [4.858, 2.805, -2.296], [0.0, 5.61, -2.296], [1.619, 2.805, -2.296], [0.0, 0.0, -0.316], [4.858, 2.805, -0.316], [0.0, 5.61, -0.316], [1.619, 2.805, -0.316], [1.619, 4.675, 0.316], [3.239, 1.87, 0.316], [-1.619, 4.675, 0.316], [0.0, 1.87, 0.316], [1.619, 4.675, 2.296], [3.239, 1.87, 2.296], [-1.619, 4.675, 2.296], [0.0, 1.87, 2.296], [0.0, 0.0, 2.929], [4.858, 2.805, 2.929], [0.0, 5.61, 2.929], [1.619, 2.805, 2.929], [-0.006, -0.002, 4.895], [4.852, 2.803, 4.895], [-0.002, 5.609, 4.902], [1.617, 2.804, 4.902], [1.617, 4.675, 5.536], [3.237, 1.87, 5.536], [-1.627, 4.672, 5.522], [-0.007, 1.867, 5.522], [-1.634, 4.665, 7.488], [-0.014, 1.86, 7.488], [3.24, 1.868, 7.51], [1.621, 4.673, 7.51], [1.601, 2.792, 8.111], [-0.018, 5.596, 8.111], [0.007, 0.002, 8.148], [-1.612, 2.807, 8.148], [1.577, 2.778, 10.078], [-0.042, 5.582, 10.078], [-1.612, 2.809, 10.122], [0.007, 0.004, 10.122], [1.601, 4.662, 10.685], [3.22, 1.857, 10.685], [-0.018, 1.86, 10.859], [-1.638, 4.665, 10.859], [1.618, 4.653, 13.116], [3.237, 1.848, 13.116], [-0.037, 1.848, 13.443], [-1.657, 4.653, 13.443], [4.503, 0.721, 14.739], [2.883, 3.526, 14.739], [1.862, 1.069, 14.801], [0.243, 3.874, 14.801], [-1.62, 2.801, 15.762], [-3.24, 5.605, 15.762], [1.588, 2.782, 16.519], [-0.032, 5.586, 16.519], [3.516, 3.893, 17.5], [5.135, 1.089, 17.5], [-0.361, 3.52, 17.588], [1.258, 0.715, 17.588], [1.576, 4.635, 18.624], [3.196, 1.83, 18.624], [-0.057, 1.826, 19.294], [-1.676, 4.63, 19.294], [2.883, 3.524, 20.345], [4.502, 0.719, 20.344], [0.266, 3.892, 20.401], [1.885, 1.087, 20.401], [3.204, 5.582, 21.462], [4.823, 2.777, 21.461], [1.583, 2.782, 22.131], [-0.037, 5.587, 22.131]]}}, {"contact_face": "(110)", "contact_strains_percent": [2.3, -3.3], "area_angstrom2": 36.3, "formula": "Ge18Ni17O36Zn36", "electron_barrier_eV": 0.24, "hole_barrier_eV": 2.26, "interface_energy_J_per_m2": 1.46, "rough_electron_barrier_at_the_opposite_face_eV": 0.03, "k_mesh": [6, 4, 1], "largest_force_eV_per_angstrom": 0.028, "relaxation_settled": true, "thickest_mixed_layer_angstrom": 0.0, "contact_atoms": 35, "contact_atoms_over_3.6_angstrom_from_the_semiconductors": 24, "structure_from_the_learned_potential": {"lattice_angstrom": [[0.0, 5.61, 0.0], [-6.478, 0.0, 0.0], [-0.088, -1.179, 37.029]], "species": ["Ge", "Ge", "Ni", "Ni", "Ge", "Ge", "Ni", "Ni", "Ge", "Ge", "Ni", "O", "O", "O", "O", "Zn", "Zn", "Zn", "Zn", "O", "O", "O", "O", "Zn", "Zn", "Zn", "Zn", "O", "O", "O", "O", "Zn", "Zn", "Zn", "Zn", "O", "O", "O", "O", "Zn", "Zn", "Zn", "Zn", "O", "O", "O", "O", "Zn", "Zn", "Zn", "Zn", "O", "O", "O", "O", "Zn", "Zn", "Zn", "Zn", "O", "O", "O", "O", "Zn", "Zn", "Zn", "Zn", "O", "O", "O", "O", "Zn", "Zn", "Zn", "Zn", "O", "O", "O", "O", "Zn", "Zn", "Zn", "Zn", "Ge", "Ge", "Ni", "Ni", "Ge", "Ge", "Ni", "Ni", "Ge", "Ge", "Ni", "Ni", "Ge", "Ge", "Ni", "Ni", "Ge", "Ge", "Ni", "Ni", "Ge", "Ge", "Ni", "Ni"], "cartesian_positions_angstrom": [[-5.788, 1.463, -15.6], [-3.02, 2.385, -15.534], [-3.852, 0.21, -15.081], [-0.708, 3.087, -14.673], [-1.636, 5.384, -14.186], [-5.335, 4.494, -13.877], [-3.112, 3.724, -13.702], [-6.299, 0.93, -13.238], [-1.758, 2.189, -12.633], [-4.668, 2.396, -12.521], [-3.504, 0.366, -12.623], [-1.598, 2.748, -10.8], [-4.823, 2.811, -10.685], [-0.012, 0.033, -10.852], [-3.259, 0.028, -10.719], [-1.592, 4.704, -10.255], [-4.92, 4.747, -10.174], [0.015, 1.793, -10.074], [-3.201, 1.84, -9.985], [-1.619, 4.669, -8.239], [-4.866, 4.679, -8.184], [0.003, 1.878, -8.136], [-3.228, 1.875, -8.072], [-0.016, 5.594, -7.524], [-3.232, 5.572, -7.52], [-4.865, 2.832, -7.49], [-1.6, 2.842, -7.49], [-3.238, -0.005, -5.551], [-4.859, 2.81, -5.53], [-0.004, -0.001, -5.556], [-1.616, 2.812, -5.532], [-4.861, 4.681, -4.895], [0.001, 1.865, -4.896], [-1.62, 4.68, -4.89], [-3.238, 1.866, -4.902], [-4.858, 4.675, -2.929], [0.0, 1.87, -2.929], [-1.619, 4.675, -2.929], [-3.239, 1.87, -2.929], [-3.239, 0.0, -2.296], [-4.858, 2.805, -2.296], [0.0, 0.0, -2.296], [-1.619, 2.805, -2.296], [-3.239, 0.0, -0.316], [-4.858, 2.805, -0.316], [0.0, 0.0, -0.316], [-1.619, 2.805, -0.316], [-4.858, 4.675, 0.316], [0.0, 1.87, 0.316], [-1.619, 4.675, 0.316], [-3.239, 1.87, 0.316], [-4.858, 4.675, 2.296], [0.0, 1.87, 2.296], [-1.619, 4.675, 2.296], [-3.239, 1.87, 2.296], [-3.239, 0.0, 2.929], [-4.858, 2.805, 2.929], [0.0, 0.0, 2.929], [-1.619, 2.805, 2.929], [-3.243, 0.002, 4.92], [-4.86, 2.805, 4.912], [0.002, 0.004, 4.91], [-1.618, 2.8, 4.909], [-4.866, 4.67, 5.531], [0.0, 1.87, 5.53], [-1.616, 4.67, 5.512], [-3.24, 1.877, 5.529], [-6.475, 1.87, 7.518], [-4.877, 4.663, 7.525], [-3.238, 1.892, 7.523], [-1.609, 4.661, 7.496], [-3.234, -0.003, 8.044], [-6.493, 0.008, 8.128], [-1.606, 2.805, 8.144], [-4.868, 2.795, 8.154], [-3.226, -0.011, 10.012], [-0.044, 0.008, 10.115], [-1.593, 2.825, 10.143], [-4.871, 2.789, 10.172], [-1.651, 4.687, 10.717], [-4.851, 4.671, 10.672], [-3.233, 1.853, 10.74], [-0.016, 1.854, 10.947], [-4.839, 0.357, 12.784], [-2.104, 1.194, 12.939], [0.095, 1.891, 13.556], [-3.009, 4.659, 13.611], [-0.717, 4.151, 13.831], [-4.473, 2.996, 14.321], [-5.391, 5.317, 14.971], [-2.152, 2.555, 14.93], [-3.05, 0.35, 15.502], [-0.352, 1.304, 15.847], [-1.211, 4.651, 16.282], [-4.521, 1.852, 16.481], [-5.385, 4.074, 16.972], [-2.653, 3.107, 17.239], [-3.542, 5.34, 17.807], [-0.341, 2.51, 17.898], [-1.17, 0.228, 18.353], [-4.995, 1.273, 18.803], [-5.833, 4.64, 19.357], [-2.632, 1.82, 19.225], [-3.493, 4.02, 19.755], [-0.821, 3.027, 20.247], [-1.628, 5.28, 20.658], [-4.977, 2.517, 20.846]]}, "structure_relaxed_in_r2scan": {"lattice_angstrom": [[0.0, 5.61, 0.0], [-6.478, 0.0, 0.0], [-0.12, -1.167, 36.984]], "species": ["Ge", "Ge", "Ni", "Ni", "Ge", "Ge", "Ni", "Ni", "Ge", "Ge", "Ni", "O", "O", "O", "O", "Zn", "Zn", "Zn", "Zn", "O", "O", "O", "O", "Zn", "Zn", "Zn", "Zn", "O", "O", "O", "O", "Zn", "Zn", "Zn", "Zn", "O", "O", "O", "O", "Zn", "Zn", "Zn", "Zn", "O", "O", "O", "O", "Zn", "Zn", "Zn", "Zn", "O", "O", "O", "O", "Zn", "Zn", "Zn", "Zn", "O", "O", "O", "O", "Zn", "Zn", "Zn", "Zn", "O", "O", "O", "O", "Zn", "Zn", "Zn", "Zn", "O", "O", "O", "O", "Zn", "Zn", "Zn", "Zn", "Ge", "Ge", "Ni", "Ni", "Ge", "Ge", "Ni", "Ni", "Ge", "Ge", "Ni", "Ni", "Ge", "Ge", "Ni", "Ni", "Ge", "Ge", "Ni", "Ni", "Ge", "Ge", "Ni", "Ni"], "cartesian_positions_angstrom": [[-5.738, 1.486, -15.624], [-2.986, 2.389, -15.517], [-3.824, 0.24, -15.032], [-0.682, 3.095, -14.682], [-1.589, 5.357, -14.175], [-5.335, 4.548, -13.813], [-3.125, 3.752, -13.723], [-6.31, 1.011, -13.305], [-1.781, 2.194, -12.653], [-4.66, 2.393, -12.532], [-3.433, 0.403, -12.613], [-1.61, 2.752, -10.816], [-4.815, 2.802, -10.68], [-0.022, 0.01, -10.739], [-3.269, 0.03, -10.7], [-1.618, 4.694, -10.253], [-4.911, 4.732, -10.159], [0.014, 1.808, -10.094], [-3.196, 1.844, -9.978], [-1.635, 4.657, -8.213], [-4.866, 4.669, -8.154], [-0.002, 1.879, -8.131], [-3.23, 1.871, -8.058], [-0.024, 5.593, -7.549], [-3.237, 5.57, -7.517], [-4.87, 2.82, -7.49], [-1.601, 2.834, -7.485], [-3.24, -0.009, -5.538], [-4.862, 2.803, -5.519], [-0.007, -0.005, -5.561], [-1.616, 2.807, -5.519], [-4.866, 4.679, -4.906], [-0.0, 1.857, -4.905], [-1.619, 4.679, -4.9], [-3.239, 1.863, -4.909], [-4.858, 4.675, -2.929], [0.0, 1.87, -2.929], [-1.619, 4.675, -2.929], [-3.239, 1.87, -2.929], [-3.239, 0.0, -2.296], [-4.858, 2.805, -2.296], [0.0, 0.0, -2.296], [-1.619, 2.805, -2.296], [-3.239, 0.0, -0.316], [-4.858, 2.805, -0.316], [0.0, 0.0, -0.316], [-1.619, 2.805, -0.316], [-4.858, 4.675, 0.316], [0.0, 1.87, 0.316], [-1.619, 4.675, 0.316], [-3.239, 1.87, 0.316], [-4.858, 4.675, 2.296], [0.0, 1.87, 2.296], [-1.619, 4.675, 2.296], [-3.239, 1.87, 2.296], [-3.239, 0.0, 2.929], [-4.858, 2.805, 2.929], [0.0, 0.0, 2.929], [-1.619, 2.805, 2.929], [-3.249, -0.001, 4.913], [-4.864, 2.802, 4.906], [-0.001, 0.0, 4.903], [-1.622, 2.794, 4.902], [-4.87, 4.667, 5.544], [-0.003, 1.867, 5.543], [-1.619, 4.667, 5.514], [-3.244, 1.875, 5.54], [-6.485, 1.864, 7.52], [-4.886, 4.659, 7.524], [-3.245, 1.886, 7.521], [-1.616, 4.658, 7.482], [-3.237, -0.01, 8.068], [-6.505, -0.0, 8.156], [-1.614, 2.808, 8.165], [-4.876, 2.789, 8.175], [-3.226, -0.03, 10.021], [-0.058, -0.01, 10.13], [-1.603, 2.825, 10.147], [-4.879, 2.775, 10.174], [-1.663, 4.673, 10.797], [-4.859, 4.658, 10.699], [-3.236, 1.842, 10.756], [-0.031, 1.843, 10.954], [-4.789, 0.333, 12.799], [-2.088, 1.208, 12.918], [0.146, 1.888, 13.546], [-2.926, 4.674, 13.608], [-0.659, 4.111, 13.826], [-4.455, 3.064, 14.296], [-5.368, 5.336, 14.981], [-2.144, 2.55, 14.906], [-3.015, 0.355, 15.507], [-0.339, 1.311, 15.82], [-1.189, 4.649, 16.264], [-4.493, 1.86, 16.48], [-5.359, 4.074, 16.945], [-2.657, 3.136, 17.212], [-3.541, 5.35, 17.815], [-0.34, 2.529, 17.856], [-1.165, 0.253, 18.324], [-5.006, 1.294, 18.795], [-5.846, 4.657, 19.298], [-2.641, 1.83, 19.197], [-3.488, 4.036, 19.764], [-0.817, 3.049, 20.204], [-1.619, 5.3, 20.629], [-4.976, 2.548, 20.851]]}}, {"contact_face": "(011)", "contact_strains_percent": [5.7, -4.1], "area_angstrom2": 36.3, "formula": "Ge19Ni20O36Zn36", "electron_barrier_eV": 0.12, "hole_barrier_eV": 2.38, "interface_energy_J_per_m2": 1.62, "rough_electron_barrier_at_the_opposite_face_eV": 0.2, "k_mesh": [6, 4, 1], "largest_force_eV_per_angstrom": 0.104, "relaxation_settled": true, "thickest_mixed_layer_angstrom": 0.0, "contact_atoms": 39, "contact_atoms_over_3.6_angstrom_from_the_semiconductors": 26, "structure_from_the_learned_potential": {"lattice_angstrom": [[0.0, 5.61, 0.0], [-6.478, 0.0, 0.0], [-1.095, -0.823, 37.975]], "species": ["Ge", "Ge", "Ge", "Ge", "Ni", "Ni", "Ni", "Ni", "Ge", "Ge", "O", "O", "O", "O", "Zn", "Zn", "Zn", "Zn", "O", "O", "O", "O", "Zn", "Zn", "Zn", "Zn", "O", "O", "O", "O", "Zn", "Zn", "Zn", "Zn", "O", "O", "O", "O", "Zn", "Zn", "Zn", "Zn", "O", "O", "O", "O", "Zn", "Zn", "Zn", "Zn", "O", "O", "O", "O", "Zn", "Zn", "Zn", "Zn", "O", "O", "O", "O", "Zn", "Zn", "Zn", "Zn", "Zn", "Zn", "O", "O", "O", "Zn", "O", "Zn", "Zn", "O", "Zn", "O", "O", "O", "Zn", "Zn", "Ge", "Ni", "Ni", "Ni", "Ni", "Ge", "Ge", "Ge", "Ge", "Ni", "Ni", "Ni", "Ni", "Ge", "Ge", "Ge", "Ge", "Ni", "Ni", "Ni", "Ni", "Ge", "Ge", "Ge", "Ge", "Ni", "Ni", "Ni", "Ni"], "cartesian_positions_angstrom": [[-3.373, 3.027, -15.391], [-0.107, 3.701, -15.295], [-1.667, 5.728, -14.253], [-4.926, 0.66, -14.245], [-0.326, 1.944, -13.719], [-3.573, 4.526, -13.505], [-2.994, 1.834, -13.478], [-6.301, 4.696, -13.091], [-4.926, 2.869, -12.567], [-1.672, 3.386, -12.482], [-4.884, 2.765, -10.705], [-1.63, 2.892, -10.67], [-6.446, 5.529, -10.91], [-3.199, 5.605, -10.706], [-4.824, 4.756, -10.15], [-0.042, 1.727, -10.172], [-3.23, 1.799, -10.103], [-1.577, 4.834, -10.034], [-4.862, 4.673, -8.166], [-0.011, 1.848, -8.206], [-3.24, 1.876, -8.141], [-1.6, 4.686, -8.09], [-6.452, 5.612, -7.477], [-3.25, 5.606, -7.503], [-4.877, 2.805, -7.538], [-1.612, 2.799, -7.516], [-3.242, 0.001, -5.534], [-4.864, 2.804, -5.561], [0.006, 0.005, -5.521], [-1.618, 2.804, -5.544], [-4.854, 4.666, -4.899], [0.0, 1.877, -4.897], [-1.621, 4.673, -4.904], [-3.243, 1.873, -4.907], [-4.858, 4.675, -2.929], [0.0, 1.87, -2.929], [-1.619, 4.675, -2.929], [-3.239, 1.87, -2.929], [-3.239, 0.0, -2.296], [-4.858, 2.805, -2.296], [0.0, 0.0, -2.296], [-1.619, 2.805, -2.296], [-3.239, 0.0, -0.316], [-4.858, 2.805, -0.316], [0.0, 0.0, -0.316], [-1.619, 2.805, -0.316], [-4.858, 4.675, 0.316], [0.0, 1.87, 0.316], [-1.619, 4.675, 0.316], [-3.239, 1.87, 0.316], [-4.858, 4.675, 2.296], [0.0, 1.87, 2.296], [-1.619, 4.675, 2.296], [-3.239, 1.87, 2.296], [-3.239, 0.0, 2.929], [-4.858, 2.805, 2.929], [0.0, 0.0, 2.929], [-1.619, 2.805, 2.929], [-3.24, -0.006, 4.915], [-4.868, 2.803, 4.919], [0.004, 0.003, 4.922], [-1.619, 2.8, 4.909], [-4.858, 4.67, 5.533], [-0.009, 1.87, 5.542], [-1.617, 4.668, 5.509], [-3.241, 1.869, 5.503], [-4.852, 2.772, 8.105], [-6.483, -0.012, 8.09], [-1.61, 4.662, 7.497], [-3.238, 1.87, 7.488], [-4.847, 4.662, 7.537], [-3.208, 0.013, 8.091], [-6.506, 1.874, 7.546], [-1.661, 2.817, 8.153], [-4.733, 4.607, 10.574], [-3.188, 5.624, 10.068], [-6.564, 1.963, 10.663], [-1.726, 2.84, 10.156], [-6.456, 5.608, 10.098], [-4.853, 2.727, 10.122], [-3.269, 1.799, 11.002], [-1.715, 4.674, 10.929], [-6.226, 5.603, 12.389], [-4.946, 3.835, 13.041], [-1.695, 1.062, 12.996], [-1.038, 3.946, 13.354], [-4.292, 1.01, 13.256], [-2.99, 2.844, 13.8], [-6.216, 2.166, 14.009], [-4.428, 4.969, 14.984], [-1.234, 5.616, 15.03], [-6.373, 3.856, 15.79], [-3.15, 1.157, 15.718], [-2.52, 3.874, 16.03], [-5.771, 1.068, 16.096], [-4.447, 2.833, 16.908], [-1.234, 2.149, 16.904], [-2.844, 5.593, 17.802], [-6.064, 4.955, 17.858], [-1.537, 3.863, 18.649], [-4.752, 1.106, 18.617], [-4.172, 3.911, 19.044], [-0.926, 1.041, 18.99], [-6.103, 2.766, 19.784], [-2.852, 2.148, 19.806], [-4.454, 5.66, 20.743], [-1.215, 4.977, 20.74], [-3.124, 3.894, 21.557], [-6.406, 1.085, 21.66], [-5.751, 3.941, 21.79], [-2.545, 1.054, 21.901]]}, "structure_relaxed_in_r2scan": {"lattice_angstrom": [[0.0, 5.61, 0.0], [-6.478, 0.0, 0.0], [-1.137, -0.919, 37.944]], "species": ["Ge", "Ge", "Ge", "Ge", "Ni", "Ni", "Ni", "Ni", "Ge", "Ge", "O", "O", "O", "O", "Zn", "Zn", "Zn", "Zn", "O", "O", "O", "O", "Zn", "Zn", "Zn", "Zn", "O", "O", "O", "O", "Zn", "Zn", "Zn", "Zn", "O", "O", "O", "O", "Zn", "Zn", "Zn", "Zn", "O", "O", "O", "O", "Zn", "Zn", "Zn", "Zn", "O", "O", "O", "O", "Zn", "Zn", "Zn", "Zn", "O", "O", "O", "O", "Zn", "Zn", "Zn", "Zn", "Zn", "Zn", "O", "O", "O", "Zn", "O", "Zn", "Zn", "O", "Zn", "O", "O", "O", "Zn", "Zn", "Ge", "Ni", "Ni", "Ni", "Ni", "Ge", "Ge", "Ge", "Ge", "Ni", "Ni", "Ni", "Ni", "Ge", "Ge", "Ge", "Ge", "Ni", "Ni", "Ni", "Ni", "Ge", "Ge", "Ge", "Ge", "Ni", "Ni", "Ni", "Ni"], "cartesian_positions_angstrom": [[-3.333, 3.133, -15.402], [-0.097, 3.805, -15.278], [-1.661, 5.786, -14.205], [-4.955, 0.696, -14.146], [-0.347, 2.026, -13.732], [-3.569, 4.573, -13.452], [-3.002, 1.897, -13.494], [-6.328, 4.762, -12.964], [-4.95, 2.898, -12.598], [-1.688, 3.426, -12.492], [-4.887, 2.741, -10.726], [-1.635, 2.888, -10.682], [-6.44, 5.496, -10.882], [-3.187, 5.582, -10.592], [-4.816, 4.715, -10.142], [-0.051, 1.722, -10.217], [-3.231, 1.804, -10.121], [-1.56, 4.798, -9.994], [-4.87, 4.652, -8.142], [-0.016, 1.829, -8.225], [-3.244, 1.871, -8.135], [-1.592, 4.665, -8.046], [-6.446, 5.608, -7.476], [-3.252, 5.596, -7.527], [-4.885, 2.782, -7.545], [-1.611, 2.773, -7.517], [-3.243, -0.009, -5.537], [-4.866, 2.792, -5.557], [0.008, -0.003, -5.509], [-1.618, 2.789, -5.535], [-4.851, 4.657, -4.908], [0.0, 1.868, -4.899], [-1.623, 4.665, -4.916], [-3.245, 1.861, -4.915], [-4.858, 4.675, -2.929], [0.0, 1.87, -2.929], [-1.619, 4.675, -2.929], [-3.239, 1.87, -2.929], [-3.239, 0.0, -2.296], [-4.858, 2.805, -2.296], [0.0, 0.0, -2.296], [-1.619, 2.805, -2.296], [-3.239, 0.0, -0.316], [-4.858, 2.805, -0.316], [0.0, 0.0, -0.316], [-1.619, 2.805, -0.316], [-4.858, 4.675, 0.316], [0.0, 1.87, 0.316], [-1.619, 4.675, 0.316], [-3.239, 1.87, 0.316], [-4.858, 4.675, 2.296], [0.0, 1.87, 2.296], [-1.619, 4.675, 2.296], [-3.239, 1.87, 2.296], [-3.239, 0.0, 2.929], [-4.858, 2.805, 2.929], [0.0, 0.0, 2.929], [-1.619, 2.805, 2.929], [-3.254, -0.004, 4.904], [-4.882, 2.806, 4.906], [-0.003, 0.005, 4.907], [-1.632, 2.802, 4.895], [-4.869, 4.671, 5.553], [-0.022, 1.873, 5.553], [-1.625, 4.672, 5.518], [-3.254, 1.874, 5.518], [-4.89, 2.768, 8.147], [-6.506, 0.001, 8.136], [-1.626, 4.674, 7.484], [-3.269, 1.883, 7.485], [-4.872, 4.663, 7.537], [-3.227, 0.02, 8.106], [-6.54, 1.88, 7.532], [-1.686, 2.833, 8.188], [-4.773, 4.603, 10.574], [-3.227, 5.632, 10.064], [-6.653, 1.968, 10.769], [-1.78, 2.887, 10.159], [-6.489, 5.618, 10.116], [-4.931, 2.719, 10.135], [-3.302, 1.813, 11.015], [-1.743, 4.724, 10.988], [-6.14, 5.587, 12.468], [-4.843, 3.814, 13.043], [-1.618, 1.062, 12.944], [-0.984, 3.93, 13.33], [-4.217, 1.022, 13.27], [-2.908, 2.828, 13.813], [-6.151, 2.172, 13.974], [-4.375, 4.946, 14.996], [-1.197, 5.616, 15.022], [-6.348, 3.856, 15.798], [-3.126, 1.133, 15.751], [-2.464, 3.88, 16.033], [-5.733, 1.052, 16.074], [-4.415, 2.843, 16.874], [-1.197, 2.133, 16.877], [-2.817, 5.574, 17.814], [-6.048, 4.964, 17.86], [-1.5, 3.855, 18.653], [-4.722, 1.113, 18.599], [-4.159, 3.924, 19.031], [-0.915, 1.038, 18.988], [-6.079, 2.751, 19.769], [-2.838, 2.152, 19.767], [-4.476, 5.677, 20.749], [-1.217, 4.975, 20.744], [-3.141, 3.896, 21.547], [-6.423, 1.076, 21.718], [-5.772, 3.942, 21.774], [-2.553, 1.048, 21.857]]}}], "notes_on_the_results": {"notes": ["at electron barriers under 0.37 eV the Fermi level is inside r²SCAN's own conduction band, whose electrons may hold the barrier up", "the search could add or remove atoms at the chemical potentials given, as if from a reservoir, and the interface energy includes what that gained; had the two crystals been their only source, with pure elements left over, the same cells would give 1.47 J/m², or less if those elements reacted in turn"]}, "run_times": ["structure search with the learned potential PET-MAD, 4 runs (107 to 120 atoms): 421 to 579 s each on 16 vCPUs (AMD EPYC, Intel Xeon).", "r²SCAN relaxation in our DFT code, 4 runs (107 to 120 atoms): 84 to 642 s each on 16 vCPUs (AMD EPYC, Intel Xeon).", "r²SCAN single point in our DFT code (120 atoms): 838 s on 16 vCPUs (AMD EPYC).", "r²SCAN single point in our DFT code, 3 runs (107 to 112 atoms): 124 to 232 s each on 16 vCPUs (AMD EPYC, Intel Xeon)."]}